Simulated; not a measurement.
{"formula": "BiOF", "space_group": "P2_1/c", "property": "Bader charges", "method": {"name": "r²SCAN, with Bader's analysis of the density", "program": "our DFT code", "known_error": "In our tests on over 100 crystals, our DFT code's and VASP's mean charges of an element differed by 0.01 e in the median, and by about 0.3 e at most, in perchlorates, where our DFT code's match a calculation with all the electrons."}, "notes": ["A Bader charge is not an oxidation state: in a salt it's usually smaller, and in an alloy it also counts how the atoms share the space.", "Our own script averages the atoms' charges, and gives any maximum of the density on a bond between two like atoms of a non-metal or metalloid to those atoms.", "The values leave out spin–orbit coupling.", "The remaining notes are on the crystal's structure and ground state.", "With spin–orbit coupling a gap in r²SCAN is usually too narrow, so it needn't be nearer the real one than the gap without."], "caution": "The crystal's structure or ground state is in some doubt; see the notes after the results.", "structure": {"cell": {"a": 5.757, "b": 5.926, "c": 5.933, "beta": 95.8}, "sites": [["Bi", "4e", 0.2403, 0.0436, 0.1965], ["O", "4e", 0.0744, 0.1712, 0.8751], ["F", "4e", 0.4415, 0.7332, 0.4759]], "relaxed_in": "r²SCAN", "starting_structure": "a calculated one from the Alexandria database"}, "values": {"mean_charges_e": {"Bi": 2.07, "O": -1.25, "F": -0.81}, "mean_basin_volumes_Å3": {"Bi": 19.0, "O": 16.5, "F": 14.8}}, "ground_state": {"method": "r²SCAN", "program": "our DFT code", "energy_above_hull_meV_per_atom": 30, "magnetic_order": "none"}, "notes_on_the_results": {"notes": ["The remaining notes are on the crystal's structure and ground state.", "The crystal lies 30 meV per atom above another structure of this formula, one built by analogy with a form of ScOF, in space group Pbcm.", "Another structure of this formula, a measured one (COD 1008842) in space group P4/nmm, lies 28 meV per atom below the crystal.", "Without spin–orbit coupling, a wide gap in r²SCAN of an oxide of Bi is typically within about 10% of the measured edge of absorption."]}, "run_times": {"this_property": ["Our DFT code, r²SCAN single point with Bader charges (12 atoms, 200 k-points): 29 s on 4 vCPUs (Intel Xeon)."]}}